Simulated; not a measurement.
{"formula": "Pd2Au2Zn5", "space_group": "P-1", "property": "relaxed structure and formation energy", "method": {"name": "r²SCAN", "program": "dft", "known_error": "On alloys and other crystals with few anions or none in our tests, it missed measured formation enthalpies by 0.05 eV per atom and volumes by 1.5% on average. Its competing phases and elements may have used any of our builds. Put on one zero, their energies agreed within 0.13 meV per atom in nine of ten, but about one magnetic run in fifty ended in another state."}, "notes": ["A learned potential took the relaxation's first steps, and DFT finished it. No distortion of lower symmetry was looked for, except any that an order of spins or orbitals brings, so the crystal may be unstable against one.", "The values with spin–orbit coupling rest on a further run, with no atom moved. All the others leave it out.", "The hull is built from a list of measured and predicted phases of these elements, in the same method. Most of those were relaxed by a learned potential and then loosely by DFT, which in a few left the potential's cell as it was.", "In our tests the cohesive energies of 22 transition metals missed by 0.4 eV per atom on average, and a compound carries its elements' errors in proportion.", "The states at the Fermi level are averaged over about 0.1 eV.", "A label such as Zn1 counts that element's sites, in the structure's order.", "The formation energy is relative to fcc Pd (ferromagnetic in r²SCAN, unlike the real metal; the moments lower that metal by about 10 meV per Pd atom), fcc Au and hcp Zn.", "Our list of phases has no other structure of this formula, so none was compared."], "values": {"formation_energy_eV_per_atom": -0.343, "energy_above_hull_meV_per_atom": 42, "cohesive_energy_eV_per_atom": 2.83, "band_gap_eV": 0.0, "states_at_fermi_level_per_eV_per_atom": 0.26, "unenhanced_sommerfeld_coefficient_mJ_per_K2_per_mol_of_atoms": 0.61, "density_g_per_cm3": 11.57, "volume_Å3_per_atom": 14.88, "magnetic_order": "none", "formation_energy_with_spin_orbit_eV_per_atom": -0.348, "band_gap_with_spin_orbit_eV": 0.0, "states_at_fermi_level_with_spin_orbit_per_eV_per_atom": 0.26, "dimensions_of_bonding": 3, "is_polar": false, "nearest_neighbours_Å": {"Pd–Zn": 2.58, "Au–Zn": 2.63}, "neighbours": {"Pd": "8 Zn at 2.58 to 2.97 Å, 2 Au at 2.86 and 2.87 Å and 3 Pd (1 at 2.96, 1 at 3.28 and 1 at 3.29 Å)", "Au": "8 Zn at 2.63 to 2.93 Å, 2 Au at 2.84 and 2.90 Å and 2 Pd at 2.86 and 2.87 Å [cuboctahedron]", "Zn1": "2 Pd at 2.65 Å, 6 Zn (2 at 2.66, 2 at 2.75 and 2 at 2.92 Å) and 4 Au (2 at 2.72 and 2 at 2.93 Å) [cuboctahedron]", "Zn2": "4 Pd at 2.58 to 2.97 Å, 3 Au (1 at 2.63, 1 at 2.80 and 1 at 2.91 Å) and 5 Zn at 2.63 to 3.07 Å [cuboctahedron]", "Zn3": "3 Pd (1 at 2.59, 1 at 2.62 and 1 at 2.71 Å), 6 Zn at 2.66 to 3.07 Å and 3 Au (1 at 2.68, 1 at 2.71 and 1 at 2.74 Å) [cuboctahedron]"}, "lowest_mixture_of_other_formulas": [{"formula": "AuZn", "space_group": "P2_13", "share_of_atoms": 0.444, "formation_energy_eV_per_atom": -0.232, "structure_is_by_analogy": true}, {"formula": "PdZn", "space_group": "P4/mmm", "share_of_atoms": 0.333, "formation_energy_eV_per_atom": -0.596, "structure_is_from": "the Materials Project"}, {"formula": "PdZn3", "space_group": "I4/mmm", "share_of_atoms": 0.222, "formation_energy_eV_per_atom": -0.376, "structure_is_from": "the Materials Project"}], "energy_above_that_mixture_meV_per_atom": 42}, "structure": {"cell": {"a": 4.734, "b": 4.849, "c": 6.202, "alpha": 83.56, "beta": 73.96, "gamma": 78.75}, "sites": [["Pd", "2i", 0.164, 0.1864, 0.5739], ["Au", "2i", 0.2271, 0.4141, 0.1214], ["Zn", "1a", 0, 0, 0], ["Zn", "2i", 0.3178, 0.6542, 0.6601], ["Zn", "2i", 0.4094, 0.8715, 0.2306]], "relaxed_in": "r²SCAN", "before_relaxation": {"source": "a calculated one from the Alexandria database", "space_group": "P-1", "cell": {"a": 4.802, "b": 4.903, "c": 6.305, "alpha": 83.49, "beta": 73.05, "gamma": 79.5}, "sites": [["Pd", "2i", 0.1616, 0.1867, 0.5747], ["Au", "2i", 0.226, 0.4148, 0.122], ["Zn", "1a", 0, 0, 0], ["Zn", "2i", 0.3201, 0.6554, 0.6602], ["Zn", "2i", 0.4131, 0.875, 0.2297]]}}, "notes_on_the_results": {"notes": ["The AuZn in the mixture lies 10 meV per atom below a measured form, which is in space group Pm-3m (COD 1510322).", "No lower state came from starting with parallel spins."]}, "run_times": {"relaxation_and_ground_state": ["The learned potential PET-MAD, first guess at the structure, which DFT may not use (9 atoms): 11 s on 4 vCPUs (AMD EPYC).", "r²SCAN single point (9 atoms, 75 k-points, spin-polarised): 18 s on 4 vCPUs (AMD EPYC).", "r²SCAN single point, 4 runs (9 atoms): from 7 s (280 k-points, light settings) to 18 s (720 k-points) on 16 vCPUs (AMD EPYC), summing to 49 s.", "r²SCAN relaxation, 2 runs (9 atoms): 26 s (720 k-points, 4 steps) and 27 s (300 k-points, 11 steps) on 16 vCPUs (AMD EPYC).", "r²SCAN single point with band energies (9 atoms, 360 k-points, bands at 874 k-points): 20 s on 16 vCPUs (AMD EPYC).", "r²SCAN single point with density of states (9 atoms, 144 k-points, 1,152-point k-mesh for the density of states): 12 s on 16 vCPUs (AMD EPYC).", "r²SCAN+SOC single point with density of states (9 atoms, 144 k-points, 1,152-point k-mesh for the density of states): 56 s on 16 vCPUs (AMD EPYC).", "Together these used 53 vCPU-minutes."]}}